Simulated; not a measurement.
{"formula": "Rb8Au2HgO", "space_group": "P-1", "property": "plasma frequency and Fermi velocity", "method": {"name": "r²SCAN", "program": "The DFT code and BoltzTraP2 26.3.1", "known_error": "In our tests on 28 metals, its plasma frequencies missed the measured ones by 13% in the median and were mostly too high, most of all in the magnets Fe and FeSn, at 1.7 and 2.6 times the measured."}, "notes": ["BoltzTraP2 interpolated the bands from 551 irreducible k-points. The sums over the Fermi surface are at 300 K, without spin–orbit coupling. The plasma frequency is Drude's, unscreened. All electrons are taken to have one mean free path λ, which isn't calculated. Correlations that make electrons heavier are left out."], "structure": {"cell": {"a": 7.741, "b": 8.25, "c": 8.995, "alpha": 90.49, "beta": 100.82, "gamma": 94.82}, "sites": [["Rb", "2i", 0.1722, 0.7393, 0.4244], ["Rb", "2i", 0.2119, 0.2074, 0.3437], ["Rb", "2i", 0.2847, 0.6096, 0.9767], ["Rb", "2i", 0.2698, 0.0884, 0.7376], ["Au", "2i", 0.4527, 0.4717, 0.644], ["Hg", "1a", 0, 0, 0], ["O", "1b", 0, 0, 0.5]], "relaxed_in": "r²SCAN", "starting_structure": "a calculated one from the Alexandria database"}, "values": {"plasma_frequency_eV": 1.28, "rms_fermi_velocity_1e5_m_per_s": 2.9, "resistivity_times_mean_free_path_1e-16_ohm_m2": 93.0, "lowest_plasma_frequency_eV": 1.06, "highest_plasma_frequency_eV": 1.48, "resistivity_times_mean_free_path_along_best_axis_1e-16_ohm_m2": 72.9, "resistivity_times_mean_free_path_along_worst_axis_1e-16_ohm_m2": 124}, "ground_state": {"method": "r²SCAN", "program": "dft", "energy_above_hull_meV_per_atom": 58, "magnetic_order": "none"}, "notes_on_the_results": {"notes": ["The plasma frequency is 1.48 eV at 12° from b, 1.24 at 14° from [101] and 1.06 at 7° from [10−1], with a root mean square of 1.28. On their own k-mesh, these sums have 0.35 states per eV and atom at the Fermi level.", "The resistivity times λ is 72.9 × 10⁻¹⁶ Ω m² at 16° from b, 95.3 at 20° from [101] and 124 at 6° from [10−1], with a harmonic mean of 93.0."]}, "run_times": {"this_property": ["r²SCAN single point with band energies, 5 runs (12 atoms, 80 k-points): from 39 s (bands at 551 k-points) to 51 s (bands at 320 k-points) on 16 vCPUs (Intel Xeon), summing to 3.8 min.", "BoltzTraP2, band interpolation and Boltzmann transport, 3 runs (12 atoms, 4 bands): from 2 s (74 irreducible k-points) to 2 s (551 irreducible k-points) on 4 vCPUs (AMD EPYC), summing to 6 s.", "Together these used 61 vCPU-minutes."]}}